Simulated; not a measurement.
{"formula": "SiC", "crystal": "4H-SiC", "space_group": "P6_3mc", "property": "how much a point defect lowers the lattice thermal conductivity", "of": {"defect": "F on C's site", "site": "2b (0.3333, 0.6667, 0.4381)", "charge": -1, "unpaired_electrons": 0, "guest's_distance_from_that_site_in_r²SCAN_Å": 0.84, "masses_amu": {"F": 19.0, "C": 12.0}, "1e20_per_cm3_as_percent_of_the_atoms": 0.1}, "series": ["Defects on C's site in 4H-SiC, at a charge of −1, as scatterers of heat", "F on C's site in 4H-SiC, at each charge, as a scatterer of heat", "F on C's site in different crystals, at a charge of −1, as a scatterer of heat"], "method": {"programs": "VASP 6.6.1 for the forces, phono3py 4.13 for three-phonon scattering and the Boltzmann equation, FourPhonon 1.3 for four-phonon scattering, and our own scripts for the sum over the three lowest branches, isotope scattering (by Tamura's formula), relaxations, force constants and T-matrix", "steps": ["The defect's spin and starting structure were taken from a separate search of ours in VASP, among several structures. By that search's energies in r²SCAN, set against HSE06's band edges, this is its stable charge for Fermi levels from 3.06 to 3.14 eV above the valence-band top, in a gap of 3.14 eV.", "It was relaxed in r²SCAN in supercells of 72 and 256 sites, and from r²SCAN's structure in HSE06 and in PBEsol in 72, each at that method's own lattice constants, in a uniform background charge. Since one k-point can distort a defect in the small supercell, r²SCAN relaxed it there with 3 symmetric ones, and the force that one alone then leaves was taken out of the other two methods' relaxations. Its distances and stretching constants are given for the large supercell in r²SCAN, and for the small one in the other two.", "In each of those, force constants were calculated for the guest and its first neighbours, and for any far-moved or spin-bearing atoms and their neighbours, by moves of ±0.02 Å, with symmetry used for equivalent atoms. In r²SCAN's small supercell that was done for the nearest 19 atoms, out to about the second neighbours, and every method takes the outer ones' part from there. HSE06 and PBEsol take the change from the small supercell to the large one from r²SCAN. Further out, to about 8 Å, the change in the force constants comes from the defect's strain and the pure crystal's third-order constants.", "Each phonon's rate of scattering is the T-matrix's, which holds to all orders for one defect in an endless crystal (after Mingo and others, 2010). It's averaged over the defect's orientations, multiplied by the concentration, and added to the phonon's other rates. A rate that is given for a frequency is a weighted mean over the phonons within about 12% of it, each scaled to it as the fourth power (or within about 20% and as the square, for the pure crystal's). So near a sharp resonance it can be far from the rate at that very frequency. Mass and bonds interfere, so their separate parts don't add up to the whole. A resonance here is a frequency at which one scattering channel's phase shift rises through an odd multiple of π/2, where that channel scatters as strongly as it can. It may be sharp or very broad, and is counted only if the shift goes on by at least 0.1π before it falls back. The shifts are found with the crystal's spectrum smoothed over about 0.2% of its highest frequency, so a resonance that needs a sharper feature of that spectrum, such as a flat band's edge, isn't counted. In 200 tests on coarser grids of frequencies and wavevectors, 96% gave the same result within 3%. In the others the lowest resonance moved by up to 60%, or was found on only one grid.", "The pure crystal was relaxed in each method, at 0 K and with no thermal expansion. HSE06's was relaxed in r²SCAN with the hybrid's change in the forces and stress added, as found in a supercell of 72 atoms.", "Its harmonic force constants come from moving each atom by ±0.02 Å, in r²SCAN in a supercell of 256 atoms. HSE06's and PBEsol's are those, plus the method's own difference from r²SCAN in 72 atoms. Each supercell has one k-point, away from Γ, and a cutoff of 420 eV. The dipoles' long-range part has VASP's Born charges in PBEsol, and the electronic permittivity in r²SCAN from our DFT code. It's multiplied by 1.02 in HSE06 and 0.92 in PBEsol, as fitted to their distant force constants.", "Its third- and fourth-order constants were fitted to the forces in small, randomly shaken supercells, in r²SCAN and in PBEsol. HSE06 has no fit of its own. It takes r²SCAN's, with the third order multiplied by 1.03, the ratio of the two methods' cubic forces in one shaken supercell.", "The conductivity is the lattice's alone, with three-phonon, four-phonon and natural isotope scattering, and is a mean over directions unless one is named. Relaxation times were summed over a mesh of 3,703 wavevectors, except in the three lowest branches, which our own script summed over 6,000 distinct ones that crowd towards Γ. There the three- and four-phonon rates are interpolated, with the three-phonon ones near Γ calculated on meshes two and four times as fine. For longer waves than were calculated, both are taken to fall as the square of the frequency. What the full solution of the Boltzmann equation adds to the relaxation times' result was taken from a mesh of 1,125 wavevectors, and the tunnelling between branches was added."], "known_error": "This method missed our pass mark against measurements at 300 K. For 11 impurities that give few free carriers, r²SCAN's added thermal resistivity is typically off by a factor of 1.6, either way, where the mark was 1.5. The worst three are off by 2.5 to 3, and the conductivity itself typically by 22%. Of 21 pairs of their samples that differ clearly, 15 are in the right order. A twelfth impurity gave no result. It's much worse for dopants that give free carriers. For five in Si, 3C-SiC and GaN, the measured added resistivity is typically four times r²SCAN's, and can be far more, probably because the carriers' own scattering is left out. So these values aren't those of a crystal with that many free carriers. The change in the force constants is cut off beyond the nearest atoms, in every method alike. Against r²SCAN's own forces for a frozen sound wave, on ten dopants, that put the bonds' part of the scattering off by about 10% in the middle of the acoustic band, and by a typical factor of 1.5 (2.7 at worst) at the lowest frequencies tested, either way. Against published calculations of 12 defects, r²SCAN's added resistivity is within 40% for nine. For three shallow dopants it's about two to four times smaller than theirs, which we haven't explained."}, "results": {"r²SCAN": {"mean_conductivity_at_300_K_without_free_carriers_W_per_m_K": {"pure": 412, "1e17 per cm³": 410, "1e18 per cm³": 393, "1e19 per cm³": 305, "1e20 per cm³": 154, "1e21 per cm³": 55.1}, "defects_per_cm3_that_lower_it_by": {"a tenth": 2.5e+18, "half": 4.3e+19}, "with_1e20_defects_per_cm3": {"fall_at_300_K_percent": 63, "added_thermal_resistivity_at_300_K_m_K_per_kW": 4.1, "conductivity_at_300_K_with_part_of_the_scattering_W_per_m_K": {"the change of mass alone": 399, "the change of the bonds alone": 161}, "other_conductivities_W_per_m_K": {"across c, at 300 K": {"pure": 438, "with_defects": 157}, "along c, at 300 K": {"pure": 360, "with_defects": 146}, "at 200 K": {"pure": 898, "with_defects": 254}, "at 400 K": {"pure": 260, "with_defects": 114}, "at 600 K": {"pure": 150, "with_defects": 79.5}, "with boundaries that limit free paths to 20 nm, at 300 K": {"pure": 32.1, "with_defects": 22.6}, "with boundaries that limit free paths to 100 nm, at 300 K": {"pure": 93.8, "with_defects": 43.3}, "with boundaries that limit free paths to 1000 nm, at 300 K": {"pure": 233, "with_defects": 72.6}}, "below_which_half_of_the_heat_is_carried_by_relaxation_times_at_300_K": {"frequency_THz": {"pure": 5.1}, "free_path_nm": {"pure": 700}}, "mean_scattering_rates_of_phonons_at_300_K_per_ns": {"2 THz": {"by_the_defects": 0.65, "by_their_mass_alone": 0.0044, "by_their_bonds_alone": 0.62, "in_the_pure_crystal": 1.9}, "3 THz": {"by_the_defects": 4.6, "by_their_mass_alone": 0.023, "by_their_bonds_alone": 3.9, "in_the_pure_crystal": 6.6}, "4 THz": {"by_the_defects": 36, "by_their_mass_alone": 0.075, "by_their_bonds_alone": 18, "in_the_pure_crystal": 6.6}, "6 THz": {"by_the_defects": 170, "by_their_mass_alone": 0.44, "by_their_bonds_alone": 220, "in_the_pure_crystal": 22}, "8 THz": {"by_the_defects": 170, "by_their_mass_alone": 2.4, "by_their_bonds_alone": 170, "in_the_pure_crystal": 30}, "12 THz": {"by_the_defects": 130, "by_their_mass_alone": 2.5, "by_their_bonds_alone": 130, "in_the_pure_crystal": 100}}}, "lowest_resonance": {"frequency_THz": 4.7}, "the_guest's_neighbours": [{"to": "1 Si", "distance_Å": 1.64, "stretching_constant_eV_per_Å2": 19.5}, {"to": "1 Si", "distance_Å": 2.38, "stretching_constant_eV_per_Å2": -0.9}, {"to": "1 Si", "distance_Å": 2.44, "stretching_constant_eV_per_Å2": 0.9}, {"to": "1 Si", "distance_Å": 2.5, "stretching_constant_eV_per_Å2": 1.4}], "C's_neighbours_in_the_pure_crystal": [{"to": "3 Si", "distance_Å": 1.88, "stretching_constant_eV_per_Å2": 10.3}, {"to": "1 Si", "distance_Å": 1.89, "stretching_constant_eV_per_Å2": 9.6}], "principal_stiffnesses_against_moving_that_atom_alone_eV_per_Å2": {"F": [3.4, 6.2, 24.9], "C in the pure crystal": [25.0, 25.5, 25.5]}}, "HSE06": {"mean_conductivity_at_300_K_without_free_carriers_W_per_m_K": {"pure": 454, "1e17 per cm³": 451, "1e18 per cm³": 430, "1e19 per cm³": 326, "1e20 per cm³": 161, "1e21 per cm³": 57.2}, "defects_per_cm3_that_lower_it_by": {"a tenth": 2.2e+18, "half": 3.8e+19}, "with_1e20_defects_per_cm3": {"fall_at_300_K_percent": 65, "added_thermal_resistivity_at_300_K_m_K_per_kW": 4.0, "conductivity_at_300_K_with_part_of_the_scattering_W_per_m_K": {"the change of mass alone": 439, "the change of the bonds alone": 169}, "other_conductivities_W_per_m_K": {"across c, at 300 K": {"pure": 482, "with_defects": 165}, "along c, at 300 K": {"pure": 396, "with_defects": 153}, "at 200 K": {"pure": 973, "with_defects": 261}, "at 400 K": {"pure": 287, "with_defects": 120}, "at 600 K": {"pure": 165, "with_defects": 84.3}, "with boundaries that limit free paths to 20 nm, at 300 K": {"pure": 33.0, "with_defects": 23.3}, "with boundaries that limit free paths to 100 nm, at 300 K": {"pure": 98.2, "with_defects": 45.0}, "with boundaries that limit free paths to 1000 nm, at 300 K": {"pure": 251, "with_defects": 75.1}}, "below_which_half_of_the_heat_is_carried_by_relaxation_times_at_300_K": {"frequency_THz": {"pure": 5.1}, "free_path_nm": {"pure": 820}}, "mean_scattering_rates_of_phonons_at_300_K_per_ns": {"2 THz": {"by_the_defects": 0.66, "by_their_mass_alone": 0.0044, "by_their_bonds_alone": 0.62, "in_the_pure_crystal": 1.8}, "3 THz": {"by_the_defects": 4.8, "by_their_mass_alone": 0.023, "by_their_bonds_alone": 4.0, "in_the_pure_crystal": 6.0}, "4 THz": {"by_the_defects": 45, "by_their_mass_alone": 0.075, "by_their_bonds_alone": 19, "in_the_pure_crystal": 5.9}, "6 THz": {"by_the_defects": 170, "by_their_mass_alone": 0.44, "by_their_bonds_alone": 210, "in_the_pure_crystal": 20}, "8 THz": {"by_the_defects": 170, "by_their_mass_alone": 2.5, "by_their_bonds_alone": 170, "in_the_pure_crystal": 30}, "12 THz": {"by_the_defects": 130, "by_their_mass_alone": 2.6, "by_their_bonds_alone": 130, "in_the_pure_crystal": 91}}}, "lowest_resonance": {"frequency_THz": 4.7}, "the_guest's_neighbours": [{"to": "1 Si", "distance_Å": 1.64}, {"to": "1 Si", "distance_Å": 2.33}, {"to": "1 Si", "distance_Å": 2.41}, {"to": "1 Si", "distance_Å": 2.51}], "C's_neighbours_in_the_pure_crystal": [{"to": "3 Si", "distance_Å": 1.88, "stretching_constant_eV_per_Å2": 10.8}, {"to": "1 Si", "distance_Å": 1.89, "stretching_constant_eV_per_Å2": 10.1}], "principal_stiffnesses_against_moving_that_atom_alone_eV_per_Å2": {"F": [3.3, 6.2, 24.8], "C in the pure crystal": [25.8, 26.3, 26.3]}}, "PBEsol": {"mean_conductivity_at_300_K_without_free_carriers_W_per_m_K": {"pure": 415, "1e17 per cm³": 412, "1e18 per cm³": 388, "1e19 per cm³": 287, "1e20 per cm³": 139, "1e21 per cm³": 48.0}, "defects_per_cm3_that_lower_it_by": {"a tenth": 1.8e+18, "half": 3.3e+19}, "with_1e20_defects_per_cm3": {"fall_at_300_K_percent": 67, "added_thermal_resistivity_at_300_K_m_K_per_kW": 4.8, "conductivity_at_300_K_with_part_of_the_scattering_W_per_m_K": {"the change of mass alone": 401, "the change of the bonds alone": 145}, "other_conductivities_W_per_m_K": {"across c, at 300 K": {"pure": 440, "with_defects": 143}, "along c, at 300 K": {"pure": 363, "with_defects": 131}, "at 200 K": {"pure": 888, "with_defects": 220}, "at 400 K": {"pure": 262, "with_defects": 105}, "at 600 K": {"pure": 151, "with_defects": 74.1}, "with boundaries that limit free paths to 20 nm, at 300 K": {"pure": 31.6, "with_defects": 22.2}, "with boundaries that limit free paths to 100 nm, at 300 K": {"pure": 92.0, "with_defects": 41.8}, "with boundaries that limit free paths to 1000 nm, at 300 K": {"pure": 230, "with_defects": 67.3}}, "below_which_half_of_the_heat_is_carried_by_relaxation_times_at_300_K": {"frequency_THz": {"pure": 4.9}, "free_path_nm": {"pure": 850}}, "mean_scattering_rates_of_phonons_at_300_K_per_ns": {"2 THz": {"by_the_defects": 1.0, "by_their_mass_alone": 0.0051, "by_their_bonds_alone": 0.97, "in_the_pure_crystal": 2.2}, "3 THz": {"by_the_defects": 8.1, "by_their_mass_alone": 0.026, "by_their_bonds_alone": 6.5, "in_the_pure_crystal": 6.0}, "4 THz": {"by_the_defects": 110, "by_their_mass_alone": 0.088, "by_their_bonds_alone": 37, "in_the_pure_crystal": 5.8}, "6 THz": {"by_the_defects": 180, "by_their_mass_alone": 0.55, "by_their_bonds_alone": 230, "in_the_pure_crystal": 23}, "8 THz": {"by_the_defects": 170, "by_their_mass_alone": 3.2, "by_their_bonds_alone": 170, "in_the_pure_crystal": 35}, "12 THz": {"by_the_defects": 120, "by_their_mass_alone": 2.3, "by_their_bonds_alone": 120, "in_the_pure_crystal": 100}}}, "lowest_resonance": {"frequency_THz": 4.4}, "the_guest's_neighbours": [{"to": "1 Si", "distance_Å": 1.68}, {"to": "1 Si", "distance_Å": 2.29}, {"to": "1 Si", "distance_Å": 2.4}, {"to": "1 Si", "distance_Å": 2.52}], "C's_neighbours_in_the_pure_crystal": [{"to": "3 Si", "distance_Å": 1.88, "stretching_constant_eV_per_Å2": 10.4}, {"to": "1 Si", "distance_Å": 1.9, "stretching_constant_eV_per_Å2": 9.7}], "principal_stiffnesses_against_moving_that_atom_alone_eV_per_Å2": {"F": [2.9, 5.3, 20.1], "C in the pure crystal": [23.9, 24.5, 24.5]}}}, "agreement": "At 300 K, 1e20 of these defects per cm³ lower the mean conductivity by 63% in r²SCAN, 65% in HSE06 and 67% in PBEsol. So the methods agree closely on the added resistivity, whose largest value is 1.19 times the smallest. Beside that of the C that it replaces, the guest's mean stiffness is 55% lower in r²SCAN, 56% lower in HSE06 and 61% lower in PBEsol. In every method the change of the bonds alone scatters more than that of mass. The lowest resonance is at 4.7 THz in r²SCAN, 4.7 THz in HSE06 and 4.4 THz in PBEsol.", "structure": {"host": {"cell_in_Å": {"r²SCAN": {"a": 3.076, "c": 10.071}, "HSE06": {"a": 3.069, "c": 10.048}, "PBEsol": {"a": 3.079, "c": 10.08}}, "sites_in_r²SCAN": [["Si", "2a", 0.0, 0.0, 0.0], ["Si", "2b", 0.3333, 0.6667, 0.25], ["C", "2a", 0.0, 0.0, 0.1874], ["C", "2b", 0.3333, 0.6667, 0.4381]], "starting_structure": "a calculated one from the Alexandria database"}, "the_guest's_place_in_r²SCAN_as_fractions_of_the_cell": [0.084, 0.598, 0.486], "nearby_atoms_in_r²SCAN_in_Å_from_the_guest_with_x_along_a_and_y_in_the_plane_of_a_and_b": [["F", 0.0, 0.0, 0.0], ["Si", -1.14, 1.14, 0.28], ["Si", 0.64, -2.25, 0.4], ["Si", 2.2, 1.05, -0.07], ["Si", 0.86, 0.27, -2.33], ["C", -0.97, 1.1, 2.1], ["C", -2.51, 0.18, -0.47], ["C", 0.63, -1.59, 2.12], ["C", -0.95, -2.5, -0.5], ["Si", -0.91, -0.71, 2.68], ["Si", -2.44, -1.6, 0.15], ["C", -0.89, 2.82, -0.46], ["C", 2.13, 1.04, 1.91], ["C", -0.81, 1.07, -2.95], ["Si", 0.63, 1.94, 2.63], ["Si", -2.39, 0.19, -2.36]]}, "notes": {"on all the methods": ["These values are for this defect alone, spread at random, with no clusters or precipitates. The higher concentrations may be far more than the crystal can dissolve.", "A charged defect comes with free carriers or with other defects that balance its charge, and their own scattering is left out, as is any heat that carriers conduct. For a shallow dopant, the free carriers can scatter more than the dopant does.", "The charge's pull on the ions is included only within the supercell. In 16 tests in r²SCAN, carrying it on to 11 Å by Coulomb's law typically raised the added resistivity by about 10% (from −4 to +21%), so it's probably a little low here, unless other charges screen that pull. The rates at the lowest frequencies typically rose by half, and at most nearly threefold, while some others fell. In 56 more tests it moved the lowest resonance by over 10% in about a tenth, and at most by a factor of two.", "In r²SCAN the guest has moved 0.8 Å off the site of the C that it replaces, so it isn't a plain substitution.", "Spin–orbit coupling is left out.", "In r²SCAN, the added resistivity at 1e20 per cm³ changes by 3.2% without the finest mesh of wavevectors, by relaxation times, and by 0.15% if the second neighbours' own force constants come from the strain alone.", "In the small supercell, one k-point leaves a force of up to 0.15 eV/Å in r²SCAN on the structure that was relaxed with several. So the defect feels its periodic images strongly there, and the other methods' differences from r²SCAN are less sure.", "The pure crystal's own force constants and scattering rates were calculated once beforehand, in 392 core-hours, which the runs below leave out.", "VASP prints its BRMIX warning once in a charged cell's first, rough run, since that starts from neutral atoms' density. That one is harmless."]}, "run_times": ["r²SCAN relaxation in VASP, 2 runs (72 to 256 atoms): 368 to 1,628 s each on 32 vCPUs (AMD EPYC).", "r²SCAN relaxation in VASP (72 atoms): 68 s on 16 vCPUs (Intel Xeon).", "r²SCAN force constants in VASP, 2 runs (72 atoms): 1,168 to 1,901 s each on 16 vCPUs (AMD EPYC, Intel Xeon).", "the change in the force constants, and the supercell's stability, 4 runs: 2 to 3 s each on 4 vCPUs (AMD EPYC, Intel Xeon).", "r²SCAN force constants in VASP, 8 runs (256 atoms): 1,356 to 4,075 s each on 32 vCPUs (AMD EPYC, Intel Xeon).", "the T-matrix, and the Boltzmann equation in phono3py, 3 runs: 243 to 430 s each on 16 vCPUs (AMD EPYC, Intel Xeon).", "the scattering's phase shifts, for any resonances, 3 runs: 65 to 89 s each on 16 vCPUs (AMD EPYC).", "HSE06 relaxation in VASP (72 atoms): 402 s on 16 vCPUs (AMD EPYC).", "HSE06 force constants in VASP, 2 runs (72 atoms): 1,240 to 2,179 s each on 16 vCPUs (AMD EPYC).", "PBEsol relaxation in VASP (72 atoms): 117 s on 16 vCPUs (AMD EPYC).", "PBEsol force constants in VASP (72 atoms): 891 s on 16 vCPUs (AMD EPYC)."]}